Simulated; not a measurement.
{"formula": "Ti5VRh6", "space_group": "Immm", "property": "orbital make-up of the electronic states", "method": {"name": "r²SCAN, with Löwdin's projections of the states", "program": "our DFT code", "known_error": "In our tests on 61 crystals, our DFT code and VASP agreed within 0.05 eV on a centre and 1 point on a share nine times in ten, but another choice of orbitals often changes a share by 10 to 60% of itself, and typically moves a centre by 0.1 eV, or by 0.3 for an early metal's d and 0.7 for a metal's p."}, "notes": ["Our DFT code projects the states on free atoms' orbitals, made orthogonal by Löwdin's method, and our own script averages over energy, so counts and shares are approximate.", "A shell's centre is the mean energy of the middle 80% of its filled states, over all its element's atoms, and its marks are the means around their 10% and 90% points. Its count includes its share of the bonds, so a formally empty shell has one too.", "Energies are from the Fermi level, and states are counted down to −12 eV, or −17 for Ti 3d and V 3d. A shell may have gaps between its marks, so its centre is a mean and needn't be a level. Weight in a distant band can pull a mark far out, and the centre too.", "Densities of states are of both spins, and are converged to about 5%, except beside narrow peaks and in dips. Those at the Fermi level are averaged over about 0.1 eV, so beside a steep edge they take in its tail.", "The rest of the states lies in shells that aren't named, such as most elements' outer s, or in no orbital, as between the atoms. Most metals' empty p shells aren't projected on, so their neighbours' counts and shares take in part of that weight.", "The remaining notes are on the crystal's structure and ground state.", "r²SCAN can give a metal moments that are too large, or that the real one lacks, and can choose the wrong order."], "values": {"filled_shells": {"Ti 3d": {"electrons_per_atom": 2.8, "centre_eV": -2.63, "lower_mark_eV": -4.8, "upper_mark_eV": -0.4}, "V 3d": {"electrons_per_atom": 3.8, "centre_eV": -1.83, "lower_mark_eV": -4.3, "upper_mark_eV": -0.4}, "Rh 4d": {"electrons_per_atom": 8.3, "centre_eV": -3.36, "lower_mark_eV": -4.8, "upper_mark_eV": -1.7}}, "states_at_the_fermi_level_per_eV_per_atom": 0.59, "mean_states_per_eV_per_atom_in_ranges_from_the_fermi_level": {"−1.5 to 0 eV": 0.65, "−0.3 to 0 eV": 0.54, "0 to 0.3 eV": 0.65, "0 to 1.5 eV": 1.28}, "shares_at_the_fermi_level_percent": {"Ti 3d": 51, "Rh 4d": 23, "V 3d": 11, "the rest": 15}, "states_at_the_fermi_level_per_eV_per_atom_of_its_element": {"Ti 3d": 0.72, "V 3d": 0.75, "Rh 4d": 0.26}}, "structure": {"cell": {"a": 4.184, "b": 6.865, "c": 12.188}, "sites": [["Ti", "2a", 0, 0, 0], ["Ti", "4i", 0, 0, 0.3581], ["Ti", "4j", 0.5, 0, 0.1839], ["V", "2d", 0.5, 0, 0.5], ["Rh", "4h", 0, 0.2834, 0.5], ["Rh", "8l", 0, 0.2299, 0.1671]], "relaxed_in": "r²SCAN", "starting_structure": "a calculated one from the Alexandria database"}, "ground_state": {"method": "r²SCAN", "program": "our DFT code", "energy_above_hull_meV_per_atom": 0, "magnetic_order": "antiferromagnetic"}, "notes_on_the_results": {"notes": ["Within 1.5 eV of the Fermi level the density of states, per eV and atom and averaged over about 0.1 eV, is highest (1.76) at +1.05 eV. Within 1.5 eV of the Fermi level it is lowest (0.53) at −0.15 eV."]}, "run_times": {"this_property": ["Our DFT code, r²SCAN single point with density of states (24 atoms, 180 k-points, 1,089-point k-mesh for the density of states, spin-polarised): 3.0 min on 16 vCPUs (AMD EPYC)."]}}